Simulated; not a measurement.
{"material": "amorphous SiO₂/largely crystalline HfO₂ with an oxide layer of 75% P and 25% Dy", "family": "dipole layers between amorphous silica and largely crystalline hafnia", "design": {"dopant": "Dy", "codopant": "P", "share": 75}, "added_cations_1e14_per_cm2": {"Dy": 1.81, "P": 5.44}, "method": "Learned potentials made this structure. NEP89 quenched the two films, and PET-MAD relaxed them, and then, with every mass set to 25 u, melted the middle of the stack at 5000 K, held it at 3200 K for 4.5 ps, cooled it to 1400 K in 9 ps and then to 100 K, and relaxed it. r²SCAN in our DFT code at 500 eV (PAW, Γ point, dipole correction) then relaxed it for up to 12 steps, towards 0.12 eV/Å. Atoms tagged 0 stayed where the potentials put them, and those tagged 2 moved as one body. The undoped stacks' and crystalline oxides' values were calculated beforehand in our DFT code, with the same PAW files. A threshold shift is the vacuum step of a blank, which is the same stack with a layer of HfO₂, less this stack's. The learned potential is poor for open 4f shells, so it melted Y in place of Dy, and only the DFT relaxation tells the two apart. There Dy is trivalent, with its 4f electrons held in the core, so their levels are left out of the gap. In trials with P alone, no chain of bonds joined the silica to the hafnia in 3 of 16 cells. The shift of such a cell is that of two separate faces with the oxide between them, and not of a bonded gate stack.", "check_against_measurements": "This method missed its check: for six elements, differences between mean shifts were 0.32 V off, where 0.25 was allowed and predicting no change gives 0.44. That supports a large change's direction, and not its size. The other quantities are unchecked. Measured with Dy alone, in other stacks: about −0.25 V from a 1 nm cap, of which an unknown share reached the interface (Van Elshocht et al., Journal of Vacuum Science and Technology B 27, 209, 2009). No measured shift was compared for P.", "limits": "There is no silicon channel, gate metal or fixed charge, and the layer was put at the interface by hand. The potentials have no explicit long-range electrostatics. PET-MAD's energies favour large dipoles more than r²SCAN's do, so it probably exaggerates differences between layers. The slab's free faces can set its gap. The melt's height is fixed by an assumed volume for each oxide, which the added thickness mostly repeats.", "note": "This is one small glass. Its step scatters from glass to glass by 0.6 to 1.2 V, depending on the layer, so only the mean of many is a prediction. A state's shares are as our DFT code divides it among the atoms, and another division would give other shares.", "caution": "Some of these results are doubtful; see the notes after them.", "zero_of_the_shifts": "The blank only adds HfO₂ to HfO₂, which should shift nothing, yet its vacuum step lies 0.26 ± 0.05 V from that of the stack with no layer, for an unknown cause. So the zero of these shifts is unsure by about that much, and those from the blank were mostly more negative than the measured ones.", "threshold_shift_of_all_cells_V": {"mean": -0.463, "standard_error": 0.103, "cells": 126, "mean_from_the_stack_with_no_layer": -0.189}, "r2SCAN": {"vacuum_step_hafnia_less_silica_eV": -1.022, "slab_gap_eV": 4.134, "highest_filled_state_shares": {"O": 0.94, "Si": 0.0, "Hf": 0.06, "P": 0.0, "Dy": 0.0}, "lowest_empty_state_shares": {"O": 0.38, "Si": 0.0, "Hf": 0.61, "P": 0.0, "Dy": 0.0}, "threshold_shift_V": -0.884, "largest_force_left_eV_per_angstrom": 0.066, "dopants": {"Dy": {"effective_coordination_number": 6.34, "oxygen_bond_angstrom": 2.328, "share_of_its_oxygens_on_Si": 0.07, "share_of_its_oxygens_on_Hf": 0.5}, "P": {"effective_coordination_number": 3.93, "oxygen_bond_angstrom": 1.536, "share_of_its_oxygens_on_Si": 0.09, "share_of_its_oxygens_on_Hf": 0.61}}, "Si_O_Si_bridges": 46, "oxygens_on_one_Si": 4, "O_O_bonds": 0}, "structure_from_the_learned_potentials": {"cell_angstrom": [10.5, 10.5, 30.0], "elements": "O O O O O Si O Si O O O O Si O Si O Si O Si O O O O Si O Si Si Si O Si O O O Si O Si Si O Si Si O O Si O O Si O Si O O O O O O O Si Si O O O O Si O O O O O O Si O O Si O Hf O O O O Hf Hf O O Hf O O Hf O O Hf O Hf O O O O O Hf O Hf O O O O O O O Hf O O O Hf Hf Hf O O Hf O Hf Hf O O O Hf Hf Hf O O O O O O Hf Hf Hf O O Hf O O O O O O Hf O P P O O O O O O O P P O O O O O O P O Dy O Dy O P O", "tags": "00010111010101100110000000010110111000000010110111001100010111111011110112222121121122112121222212112222122121122112121222111122211211121111121211111111111111111111111111", "positions_angstrom": [[1.98, 3.914, 7.878], [7.871, 2.614, 7.996], [5.545, 5.747, 6.5], [5.41, 8.421, 10.534], [4.013, 0.08, 5.92], [2.847, 0.61, 12.26], [4.248, 5.412, 10.292], [1.655, 4.204, 11.202], [9.98, 6.447, 5.118], [9.045, 1.943, 12.856], [4.756, 4.007, 8.268], [6.512, 0.751, 11.187], [0.583, 4.335, 8.608], [7.443, 9.491, 9.532], [3.97, 8.551, 11.249], [0.914, 9.46, 8.858], [7.845, 2.907, 6.381], [2.751, 3.304, 10.328], [2.23, 10.216, 9.434], [8.814, 4.104, 5.86], [8.344, 1.584, 5.546], [6.611, 7.559, 8.177], [1.002, 4.284, 5.464], [5.262, 9.753, 6.536], [1.362, 9.98, 6.344], [8.335, 0.04, 6.068], [10.143, 5.045, 5.959], [8.949, 0.389, 13.31], [5.351, 8.254, 5.913], [6.684, 4.289, 13.16], [1.96, 0.959, 13.516], [2.798, 0.661, 8.172], [0.349, 3.598, 11.998], [7.876, 0.034, 10.668], [4.14, 1.56, 12.192], [9.176, 7.733, 5.757], [5.084, 4.227, 6.698], [10.095, 8.07, 7.054], [2.203, 3.553, 6.29], [0.196, 9.522, 7.409], [6.27, 3.27, 6.13], [4.989, 9.603, 8.123], [5.586, 1.973, 11.672], [9.394, 0.018, 7.323], [8.891, 1.01, 9.889], [4.206, 3.872, 9.76], [2.123, 1.965, 5.985], [4.07, 5.659, 11.881], [8.699, 9.994, 11.961], [8.278, 4.478, 12.838], [6.756, 10.362, 6.407], [8.835, 9.25, 5.139], [3.774, 7.221, 12.158], [3.56, 9.61, 12.445], [10.26, 2.956, 8.78], [2.582, 0.539, 6.572], [6.294, 7.138, 6.63], [3.044, 8.908, 9.976], [7.734, 7.048, 5.949], [5.492, 5.198, 12.513], [8.519, 3.403, 10.599], [9.22, 3.36, 12.079], [3.976, 4.489, 15.118], [2.64, 4.944, 12.276], [2.068, 0.592, 10.803], [10.331, 5.324, 7.561], [5.363, 2.962, 10.424], [0.92, 5.071, 10.012], [8.823, 2.487, 9.289], [6.341, 2.748, 12.862], [3.7, 4.014, 5.882], [6.064, 8.775, 9.095], [6.202, 0.157, 18.447], [1.762, 7.327, 23.354], [5.26, 0.644, 24.882], [0.012, 0.957, 23.055], [5.258, 3.451, 24.82], [1.732, 4.703, 20.775], [8.763, 2.077, 23.349], [5.086, 1.583, 19.069], [2.789, 8.192, 18.883], [1.76, 0.644, 24.877], [3.686, 4.162, 20.789], [6.761, 6.698, 18.558], [5.263, 8.704, 24.828], [5.263, 7.328, 23.358], [4.789, 7.927, 17.567], [9.1, 3.751, 17.595], [3.513, 9.993, 24.453], [1.826, 7.561, 21.27], [0.013, 9.995, 24.451], [4.876, 2.335, 16.966], [3.511, 0.958, 23.062], [8.762, 5.892, 24.879], [5.257, 5.89, 24.881], [7.016, 8.736, 22.876], [1.872, 0.837, 19.243], [0.011, 6.21, 23.059], [6.673, 8.8, 18.011], [5.088, 7.735, 21.102], [1.76, 5.891, 24.875], [3.511, 6.211, 23.059], [1.758, 3.451, 24.814], [7.011, 6.212, 23.066], [1.571, 2.019, 21.123], [3.505, 3.481, 22.864], [0.009, 4.74, 24.444], [1.033, 9.953, 20.31], [0.011, 8.731, 22.873], [6.509, 3.175, 18.859], [0.256, 3.388, 20.75], [3.508, 4.741, 24.445], [5.26, 2.076, 23.352], [8.04, 5.079, 19.914], [0.089, 7.689, 18.756], [7.013, 9.994, 24.457], [5.254, 2.379, 21.083], [1.76, 2.076, 23.346], [7.004, 6.968, 20.523], [1.765, 8.702, 24.823], [8.76, 3.452, 24.818], [0.006, 3.482, 22.861], [1.128, 8.374, 17.21], [7.412, 4.903, 17.926], [0.061, 8.228, 20.612], [7.395, 8.751, 19.824], [7.01, 3.485, 22.866], [7.012, 0.962, 23.068], [8.763, 8.703, 24.831], [8.487, 8.609, 17.09], [1.015, 10.362, 17.571], [7.01, 4.742, 24.45], [7.015, 3.576, 20.776], [3.435, 8.803, 20.809], [8.892, 7.259, 21.294], [8.766, 0.645, 24.879], [1.151, 0.563, 15.331], [3.399, 2.968, 19.168], [5.502, 5.052, 20.934], [5.561, 5.013, 16.911], [8.818, 2.625, 21.172], [3.52, 8.734, 22.872], [10.432, 2.054, 16.291], [8.763, 7.33, 23.359], [10.33, 7.555, 15.848], [10.473, 3.122, 17.37], [3.898, 1.263, 16.461], [8.174, 8.069, 14.661], [2.652, 6.865, 16.855], [6.019, 8.806, 13.457], [0.386, 2.447, 18.795], [3.754, 5.813, 18.82], [3.55, 0.54, 17.813], [2.591, 2.015, 16.088], [3.592, 7.128, 18.066], [5.255, 5.252, 15.407], [6.531, 4.605, 14.744], [6.267, 9.174, 15.861], [3.669, 0.184, 20.195], [7.62, 0.058, 14.255], [5.127, 6.7, 15.023], [10.124, 10.434, 14.266], [8.825, 7.539, 16.054], [8.266, 6.177, 16.385], [4.146, 8.678, 14.828], [4.348, 0.357, 15.362], [3.217, 4.131, 17.164], [1.035, 4.185, 17.145], [6.999, 9.159, 14.529], [2.075, 9.259, 15.496]]}, "structure_after_r2SCAN": {"cell_angstrom": [10.5, 10.5, 30.0], "elements": "O O O O O Si O Si O O O O Si O Si O Si O Si O O O O Si O Si Si Si O Si O O O Si O Si Si O Si Si O O Si O O Si O Si O O O O O O O Si Si O O O O Si O O O O O O Si O O Si O Hf O O O O Hf Hf O O Hf O O Hf O O Hf O Hf O O O O O Hf O Hf O O O O O O O Hf O O O Hf Hf Hf O O Hf O Hf Hf O O O Hf Hf Hf O O O O O O Hf Hf Hf O O Hf O O O O O O Hf O P P O O O O O O O P P O O O O O O P O Dy O Dy O P O", "tags": "00010111010101100110000000010110111000000010110111001100010111111011110112222121121122112121222212112222122121122112121222111122211211121111121211111111111111111111111111", "positions_angstrom": [[1.98, 3.914, 7.878], [7.871, 2.614, 7.996], [5.545, 5.747, 6.5], [5.398, 8.438, 10.53], [4.013, 0.08, 5.92], [2.836, 0.679, 12.226], [4.217, 5.477, 10.263], [1.659, 4.254, 11.192], [9.98, 6.447, 5.118], [9.043, 2.027, 12.817], [4.756, 4.007, 8.268], [6.525, 0.829, 11.177], [0.583, 4.335, 8.608], [7.429, 9.517, 9.544], [3.965, 8.602, 11.255], [0.914, 9.46, 8.858], [7.845, 2.907, 6.381], [2.758, 3.346, 10.336], [2.219, 10.235, 9.43], [8.814, 4.104, 5.86], [8.344, 1.584, 5.546], [6.611, 7.559, 8.177], [1.002, 4.284, 5.464], [5.262, 9.753, 6.536], [1.362, 9.98, 6.344], [8.335, 0.04, 6.068], [10.143, 5.045, 5.959], [8.946, 0.486, 13.283], [5.351, 8.254, 5.913], [6.685, 4.375, 13.129], [1.925, 1.085, 13.445], [2.798, 0.661, 8.172], [0.345, 3.67, 11.983], [7.869, 0.073, 10.668], [4.15, 1.596, 12.16], [9.176, 7.733, 5.757], [5.084, 4.227, 6.698], [10.095, 8.07, 7.054], [2.203, 3.553, 6.29], [0.196, 9.522, 7.409], [6.27, 3.27, 6.13], [4.989, 9.603, 8.123], [5.598, 2.043, 11.68], [9.394, 0.018, 7.323], [8.89, 1.034, 9.883], [4.208, 3.924, 9.764], [2.123, 1.965, 5.985], [4.061, 5.721, 11.86], [8.699, 10.05, 11.963], [8.274, 4.562, 12.795], [6.756, 10.362, 6.407], [8.835, 9.25, 5.139], [3.764, 7.277, 12.157], [3.523, 9.668, 12.439], [10.26, 2.956, 8.78], [2.582, 0.539, 6.572], [6.294, 7.138, 6.63], [3.039, 8.941, 9.98], [7.734, 7.048, 5.949], [5.5, 5.268, 12.454], [8.513, 3.454, 10.571], [9.218, 3.442, 12.049], [3.983, 4.692, 15.001], [2.634, 5.007, 12.262], [2.06, 0.638, 10.775], [10.331, 5.324, 7.561], [5.38, 3.055, 10.451], [0.927, 5.102, 9.989], [8.82, 2.508, 9.289], [6.326, 2.825, 12.886], [3.7, 4.014, 5.882], [6.064, 8.781, 9.096], [6.198, 0.414, 18.266], [1.689, 7.581, 23.228], [5.187, 0.898, 24.755], [-0.061, 1.211, 22.929], [5.186, 3.705, 24.693], [1.675, 4.909, 20.631], [8.69, 2.331, 23.223], [5.07, 1.812, 18.918], [2.741, 8.366, 18.762], [1.687, 0.898, 24.75], [3.626, 4.371, 20.652], [6.724, 6.938, 18.453], [5.19, 8.958, 24.702], [5.19, 7.582, 23.232], [4.735, 8.131, 17.448], [9.051, 3.949, 17.492], [3.44, 10.247, 24.327], [1.747, 7.764, 21.15], [-0.059, 10.249, 24.325], [4.847, 2.569, 16.813], [3.438, 1.212, 22.935], [8.689, 6.146, 24.753], [5.184, 6.144, 24.755], [6.943, 8.99, 22.75], [1.885, 1.09, 19.127], [-0.061, 6.464, 22.933], [6.626, 9.032, 17.898], [4.99, 7.978, 20.976], [1.687, 6.145, 24.748], [3.438, 6.465, 22.933], [1.685, 3.705, 24.688], [6.938, 6.466, 22.94], [1.508, 2.256, 20.999], [3.432, 3.735, 22.738], [-0.064, 4.994, 24.318], [1.171, 10.141, 20.228], [-0.062, 8.985, 22.747], [6.469, 3.415, 18.733], [0.183, 3.619, 20.622], [3.435, 4.995, 24.319], [5.188, 2.331, 23.226], [7.991, 5.314, 19.816], [0.026, 7.946, 18.672], [6.94, 10.248, 24.331], [5.193, 2.618, 20.949], [1.688, 2.33, 23.219], [6.926, 7.225, 20.419], [1.692, 8.956, 24.697], [8.687, 3.707, 24.692], [-0.066, 3.736, 22.734], [1.118, 8.572, 17.142], [7.384, 5.138, 17.832], [0.014, 8.492, 20.522], [7.27, 9.015, 19.736], [6.937, 3.739, 22.74], [6.939, 1.216, 22.942], [8.69, 8.957, 24.705], [8.443, 8.832, 16.987], [0.992, 10.566, 17.486], [6.937, 4.996, 24.324], [6.953, 3.816, 20.661], [3.334, 9.066, 20.69], [8.826, 7.525, 21.165], [8.694, 0.899, 24.752], [1.13, 0.746, 15.282], [3.333, 3.156, 19.021], [5.43, 5.276, 20.822], [5.525, 5.239, 16.826], [8.747, 2.852, 21.056], [3.447, 8.989, 22.745], [10.381, 2.248, 16.181], [8.69, 7.584, 23.233], [10.306, 7.774, 15.767], [10.422, 3.324, 17.251], [3.878, 1.489, 16.317], [8.135, 8.244, 14.571], [2.629, 7.015, 16.747], [5.992, 8.989, 13.349], [0.351, 2.659, 18.67], [3.719, 5.995, 18.716], [3.533, 0.765, 17.668], [2.564, 2.239, 15.954], [3.559, 7.306, 17.959], [5.261, 5.445, 15.316], [6.54, 4.758, 14.699], [6.203, 9.342, 15.754], [3.687, 0.426, 20.044], [7.592, 0.221, 14.204], [5.16, 6.884, 14.906], [10.105, 10.546, 14.263], [8.802, 7.752, 15.968], [8.257, 6.385, 16.303], [4.115, 8.845, 14.774], [4.315, 0.564, 15.231], [3.155, 4.342, 17.022], [0.98, 4.387, 17.008], [6.956, 9.326, 14.434], [2.066, 9.444, 15.449]]}, "notes_on_the_results": {"known_limit": "Where our DFT code holds a lanthanide's 4f shell in the core, it uses pslibrary's PAW files with an added f projector. That projector was set by agreement with VASP, so a repeat in VASP isn't wholly independent. "}, "run_times": ["melt and quench of 2 cells with the learned potential PET-MAD, 64 runs (170 atoms): 3,767 to 6,128 s each on 4 vCPUs (AMD EPYC).", "r²SCAN relaxation in our DFT code, 128 runs (170 atoms): 126 to 942 s each on 16 vCPUs (AMD EPYC, Intel Xeon).", "HSE06 single point in our DFT code, 4 runs (170 atoms): 458 to 932 s each on 16 vCPUs (AMD EPYC, Intel Xeon)."]}